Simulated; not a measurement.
{"formula": "Na2Cd2Se2S", "space_group": "C2/m", "property": "effective masses", "method": {"name": "r²SCAN+rVV10 without spin–orbit coupling or phonons, as the bare bands' conductivity masses, averaged over each edge's carriers at 300 K", "program": "The DFT code and BoltzTraP2 26.3.1", "known_error": "In our tests against HSE06 with spin–orbit coupling, r²SCAN's mean masses were 8% off for the electrons of 12 semiconductors and 13% off for the holes of nine, which were mostly too light."}, "notes": ["A carrier's mass is the harmonic mean over directions.", "The distance to the next band is the least at one k-point, among the states within 0.1 eV of the edge.", "The remaining notes are on the crystal's structure and ground state.", "The gap in r²SCAN+rVV10 is typically 20 to 30% too narrow, by our tests."], "values": {"electron_mass_mₑ": 0.21, "electron_masses_by_direction_mₑ": {"at 24° from the normal to the ab plane": 0.18, "along b": 0.23, "at 3° from [10−1]": 0.24}, "electron_density_of_states_mass_mₑ": 0.21, "effective_density_of_conduction_states_at_300_K_per_cm3": 2.4e+18, "conduction_bottom_at": "Γ", "distance_to_the_next_conduction_band_eV": 2.13, "hole_mass_mₑ": 0.91, "hole_masses_by_direction_mₑ": {"at 20° from [10−1]": 0.46, "along b": 1.7, "at 18° from [101]": 1.9}, "hole_density_of_states_mass_mₑ": 1.5, "effective_density_of_valence_states_at_300_K_per_cm3": 4.8e+19, "valence_top_at": "Γ", "distance_to_the_next_valence_band_eV": 0.0}, "structure": {"cell": {"a": 13.707, "b": 4.171, "c": 7.098, "beta": 115.62}, "sites": [["Na", "4i", 0.4071, 0, 0.1375], ["Cd", "4i", 0.1813, 0, 0.3039], ["Se", "4i", 0.1947, 0, 0.6941], ["S", "2a", 0, 0, 0]], "relaxed_in": "r²SCAN+rVV10", "starting_structure": "a calculated one from the Alexandria database"}, "ground_state": {"method": "r²SCAN+rVV10", "program": "dft", "energy_above_hull_meV_per_atom": 51, "magnetic_order": "none"}, "run_times": {"this_property": ["r²SCAN+rVV10 single point with band energies (7 atoms, 60 k-points, bands at 86 k-points): 9 s on 4 vCPUs (AMD EPYC).", "r²SCAN+rVV10 single point with band energies, 4 runs (7 atoms, 60 k-points): from 7 s (bands at 262 k-points) to 9 s (bands at 271 k-points) on 16 vCPUs, summing to 30 s.", "BoltzTraP2, band interpolation and Boltzmann transport (7 atoms, 4 bands, 587 irreducible k-points): 7 s on 4 vCPUs (AMD EPYC).", "Together these used 9.1 vCPU-minutes."]}}